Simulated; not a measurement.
{"formula": "Na4P2Se6", "space_group": "Cmce", "property": "electric field gradients and quadrupole couplings", "method": {"name": "r²SCAN+rVV10", "program": "dft", "known_error": "In our tests on 74 crystals, 83 quadrupole couplings of various elements lay typically 10% from the measured ones, and within 25% four times in five, though small ones can be far off."}, "notes": ["The gradients are for atoms at rest. Vzz is the tensor's principal value of largest size. A coupling is the size of eQVzz/h, for the isotope's tabulated quadrupole moment Q (Stone, IAEA, INDC(NDS)-0833, 2021). A site's number counts its element's sites in the structure's order.", "The remaining notes are on the crystal's structure and ground state.", "The gap in r²SCAN+rVV10 is typically 20 to 30% too narrow, by our tests."], "values": {"sites": {"Na1": {"Vzz_1e21_V_per_m2": -0.34, "asymmetry": 0.43, "Vzz_axis": "at 26° to its shortest bond (to Se)", "isotope": "23Na", "quadrupole_coupling_size_MHz": 0.863, "highest_NQR_line_MHz": 0.445}, "Na2": {"Vzz_1e21_V_per_m2": -0.43, "asymmetry": 0.47, "Vzz_axis": "at 41° to its shortest bond (to Se)", "isotope": "23Na", "quadrupole_coupling_size_MHz": 1.07, "highest_NQR_line_MHz": 0.554}, "P": {"Vzz_1e21_V_per_m2": 0.34, "asymmetry": 0.09}, "Se1": {"Vzz_1e21_V_per_m2": 47.3, "asymmetry": 0.1}, "Se2": {"Vzz_1e21_V_per_m2": 47.7, "asymmetry": 0.15}}}, "structure": {"cell": {"a": 11.705, "b": 13.168, "c": 7.952}, "sites": [["Na", "8e", 0.25, 0.0277, 0.25], ["Na", "8f", 0, 0.1849, 0.6541], ["P", "8f", 0, 0.0792, 0.0528], ["Se", "8f", 0, 0.0548, 0.3255], ["Se", "16g", 0.1549, 0.1551, 0.964]], "relaxed_in": "r²SCAN+rVV10", "starting_structure": "a calculated one from the Materials Project"}, "ground_state": {"method": "r²SCAN+rVV10", "program": "dft", "energy_above_hull_meV_per_atom": 0, "magnetic_order": "none"}, "run_times": {"this_property": ["r²SCAN+rVV10 single point with electric field gradients (24 atoms, 105 k-points): 19 s on 16 vCPUs (AMD EPYC)."]}}